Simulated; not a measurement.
{"formula": "Na2Y2B2TeO10", "space_group": "P2_1/c", "property": "elastic stiffness", "method": {"name": "r²SCAN, from the stresses under strains of about 1% with the atoms relaxed, at 0 K", "program": "dft", "known_error": "In our tests of r²SCAN on semiconductors and insulators without moments, the bulk modulus was typically 6% from the measured one (167 crystals), and the shear modulus 4%, mostly too high (57)."}, "notes": ["The constants are the independent ones, in Voigt's notation, with x along a and y in the plane of a and b.", "The first three moduli are a polycrystal's, as Hill's means of Reuss's and Voigt's bounds, and they give the sound speeds and the Debye temperature. The hydrostatic bulk modulus is a single crystal's, in the limit of zero pressure. The minimum conductivity is Cahill's estimate of what vibrations alone would carry in the same solid fully disordered, at high temperature, and isn't the crystal's.", "An elastically stable crystal can still have unstable vibrations.", "The values leave out spin–orbit coupling.", "The remaining notes are on the crystal's structure and ground state.", "The gap in r²SCAN is typically 20 to 30% too narrow, by our tests."], "structure": {"cell": {"a": 6.29, "b": 9.968, "c": 6.743, "beta": 104.03}, "sites": [["Na", "4e", 0.4122, 0.1098, 0.8331], ["Y", "4e", 0.1262, 0.6667, 0.0229], ["B", "4e", 0.3373, 0.1, 0.3708], ["Te", "2a", 0, 0, 0], ["O", "4e", 0.0086, 0.1492, 0.8237], ["O", "4e", 0.1595, 0.6156, 0.3639], ["O", "4e", 0.2013, 0.0609, 0.4907], ["O", "4e", 0.2914, 0.0592, 0.1635], ["O", "4e", 0.4824, 0.6751, 0.0589]], "relaxed_in": "r²SCAN", "starting_structure": "a measured one from the Crystallography Open Database"}, "values": {"bulk_modulus_GPa": 107, "shear_modulus_GPa": 47.4, "young_modulus_GPa": 124, "poisson_ratio": 0.31, "elastically_stable": true, "elastic_constants_GPa": {"C11": 164, "C12": 83.6, "C13": 64.1, "C22": 191, "C23": 66.2, "C33": 198, "C44": 47.8, "C55": 42.1, "C66": 47.9, "C15": -3.7, "C25": 8.5, "C35": -35.0, "C46": 3.1}, "density_g_per_cm3": 4.32, "hydrostatic_bulk_modulus_GPa": 105, "bulk_modulus_bounds_GPa": [105, 109], "shear_modulus_bounds_GPa": [44.7, 50.1], "universal_anisotropy_index": 0.64, "bulk_over_shear_modulus": 2.26, "young_moduli_along_x_y_z_GPa": [120, 133, 134], "linear_compressibilities_along_x_y_z_per_TPa": [3.57, 2.29, 3.64], "longitudinal_sound_speed_km_per_s": 6.28, "transverse_sound_speed_km_per_s": 3.31, "mean_sound_speed_km_per_s": 3.71, "debye_temperature_K": 481, "minimum_lattice_thermal_conductivity_W_per_m_K": 1.4}, "measured": ["Measured: density 4.339 g/cm³ (calculated from X-ray cell, X-ray diffraction)."], "ground_state": {"method": "r²SCAN", "program": "dft", "energy_above_hull_meV_per_atom": 0, "magnetic_order": "none"}, "run_times": {"this_property": ["r²SCAN relaxation in a fixed cell for the elastic constants, 9 runs (34 atoms, 48 k-points): from 18 s (2 steps) to 43 s (7 steps) on 16 vCPUs (AMD EPYC), summing to 5.2 min."]}}